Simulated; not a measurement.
{"formula": "Ba2SbS3", "space_group": "Immm", "property": "relaxed structure and formation energy", "method": {"name": "r²SCAN+rVV10", "program": "dft"}, "notes": ["A learned potential took the relaxation's first steps, and DFT finished it. No distortion of lower symmetry was looked for, except any that an order of spins or orbitals brings, so the crystal may be unstable against one.", "The values with spin–orbit coupling rest on a further run, with no atom moved. All the others leave it out.", "The hull is built from a list of measured and predicted phases of these elements, in the same method. Most of those were relaxed by a learned potential and then loosely by DFT, which in a few left the potential's cell as it was.", "The states at the Fermi level are averaged over about 0.1 eV.", "A label such as S1 counts that element's sites, in the structure's order.", "The formation energy is relative to bcc Ba, rhombohedral Sb and orthorhombic S₈.", "Our list of phases has no other structure of this formula, so none was compared."], "values": {"formation_energy_eV_per_atom": -1.677, "energy_above_hull_meV_per_atom": 94, "cohesive_energy_eV_per_atom": 4.42, "band_gap_eV": 0.0, "states_at_fermi_level_per_eV_per_atom": 0.18, "unenhanced_sommerfeld_coefficient_mJ_per_K2_per_mol_of_atoms": 0.42, "density_g_per_cm3": 4.67, "volume_Å3_per_atom": 29.2, "magnetic_order": "none", "formation_energy_with_spin_orbit_eV_per_atom": -1.675, "band_gap_with_spin_orbit_eV": 0.0, "states_at_fermi_level_with_spin_orbit_per_eV_per_atom": 0.18, "dimensions_of_bonding": 3, "is_polar": false, "nearest_neighbours_Å": {"Sb–S": 2.58, "Ba–S": 3.11}, "neighbours": {"Ba": "7 S (1 at 3.11, 2 at 3.20 and 4 at 3.30 Å)", "Sb": "4 S (2 at 2.58 and 2 at 2.72 Å) [SbS₄ square]", "S1": "2 Sb at 2.58 Å (180° apart) and 4 Ba at 3.20 Å", "S2": "1 Sb at 2.72 Å and 5 Ba (1 at 3.11 and 4 at 3.30 Å)"}, "lowest_mixture_of_other_formulas": [{"formula": "Ba8Sb6S17", "space_group": "P2/c", "share_of_atoms": 0.574, "formation_energy_eV_per_atom": -1.506, "structure_is_from": "the Materials Project"}, {"formula": "BaS", "space_group": "Fm-3m", "share_of_atoms": 0.37, "formation_energy_eV_per_atom": -2.448, "structure_is_from": "the Materials Project"}, {"formula": "Sb", "share_of_atoms": 0.056}], "energy_above_that_mixture_meV_per_atom": 94}, "structure": {"cell": {"a": 4.105, "b": 5.151, "c": 16.569}, "sites": [["Ba", "4i", 0, 0, 0.3521], ["Sb", "2a", 0, 0, 0], ["S", "2d", 0.5, 0, 0.5], ["S", "4i", 0, 0, 0.1644]], "relaxed_in": "r²SCAN+rVV10", "before_relaxation": {"source": "a calculated one from the Alexandria database", "space_group": "Immm", "cell": {"a": 4.169, "b": 5.234, "c": 16.718}, "sites": [["Ba", "4i", 0, 0, 0.3521], ["Sb", "2a", 0, 0, 0], ["S", "2d", 0.5, 0, 0.5], ["S", "4i", 0, 0, 0.164]]}}, "notes_on_the_results": {"notes": ["Through its 7 S, Ba shares faces with 2 Ba, edges with 7 Ba and 4 Sb, and corners with 6 Ba and 1 Sb. Through its 4 S, Sb shares edges with 8 Ba, and corners with 2 Ba and 2 Sb (Sb–S–Sb 180°).", "No moments survive from a start with parallel spins."], "on_the_method": {"known_error": "On compounds with a large volume per atom in our tests, it missed measured formation enthalpies by 0.06 eV per atom and volumes by 1.7% on average. Its competing phases and elements may have used any of our builds. Put on one zero, their energies agreed within 0.13 meV per atom in nine of ten, but about one magnetic run in fifty ended in another state."}}, "run_times": {"relaxation_and_ground_state": ["The learned potential PET-MAD, first guess at the structure, which DFT may not use (6 atoms): 13 s on 4 vCPUs (AMD EPYC).", "r²SCAN+rVV10 single point, 4 runs (6 atoms): from 11 s (240 k-points, light settings) to 15 s (240 k-points, spin-polarised, light settings) on 4 vCPUs, summing to 53 s.", "r²SCAN+rVV10 relaxation (6 atoms, 240 k-points, 5 steps): 8 s on 16 vCPUs (AMD EPYC).", "r²SCAN+rVV10 single point with band energies (6 atoms, 288 k-points, bands at 215 k-points): 7 s on 16 vCPUs (AMD EPYC).", "r²SCAN+rVV10 single point with density of states (6 atoms, 144 k-points, 1,152-point k-mesh for the density of states): 8 s on 16 vCPUs (AMD EPYC).", "r²SCAN+rVV10+SOC single point with density of states (6 atoms, 144 k-points, 1,152-point k-mesh for the density of states): 18 s on 16 vCPUs (AMD EPYC).", "Together these used 15 vCPU-minutes."]}}